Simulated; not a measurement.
{"material": "amorphous Ta₃₆Ge₂₈Zr₂₂Hf₁₄ oxide", "family": "optical oxide films and glasses", "design": {"base": "Ta", "second": "Hf", "second_percent": 14, "third": "Ge", "third_percent": 28, "fourth": "Zr", "fourth_percent": 22}, "nominal_atomic_percent": {"Ge": 8.81, "Hf": 4.4, "O": 68.55, "Ta": 11.32, "Zr": 6.92}, "method": "One cell of this glass, which learned potentials quenched from the melt and DFT then relaxed. One cell's values scatter about the glass's. Springs kept the hot anions from pairing. So fast a quench leaves more disorder than a real glass has, and the composition may really crystallise or unmix. VASP then calculated the cells in r²SCAN+rVV10 at one k-point, without spin. A cell counts as relaxed if no force is over 0.15 eV/Å. A learned potential proposes how the ions follow a strain or a field, and directions in which it slides are pinned. That can leave one cell's modulus a fifth too high. The moduli are Voigt's averages, an upper bound. Neighbours are counted within 1.32 times the cation's usual distance to its three nearest anions, and their means are over the cations. The mean bond length averages each kind of bond's median. The formation energy is from the elements' crystals and molecules, whose runs had their own cutoff and k-meshes, with no correction. The electrons' responses are plain r²SCAN's. The spectrum is of independent electrons on a finer mesh, with the empty bands raised by HSE06's shift. Tauc's line is fitted where α is 30,000 to 200,000 per cm, and no gap is given where it ends well below the cells' lowest transitions. The index is at 633 nm, from ε∞ in a finite field, with that spectrum's dispersion.", "check_against_measurements": {"summary": "Against measurements on dense films and bulk glasses of oxides and oxynitrides, this method's mean error, and its root-mean-square error in a change, were: density 1% low and 5% (45 cases); Young's modulus 18% low and 21% (29 cases); index 1% high and 3% (34 cases); dielectric constant κ 3% low and 37% (76 cases); Tauc gap 13% low and 23% (31 cases, and 1 with no value). Over amorphous materials of all sorts, they were 1% high and 2% for 50 bond lengths, and 1% high and 13% for 53 coordination numbers. No formation energy or thermal conductivity was compared.", "properties": {"density": {"bar": "met", "least_change_taken_as_resolved": "12%"}, "Young's modulus": {"bar": "missed, with an error in a change of 21% (23% among films), against a bar of 11% and 64% for predicting no change", "least_change_taken_as_resolved": "26%"}, "refractive index": {"bar": "missed, with an error in a change of 4.1% among films, against a bar of 3.5% and 19% for predicting no change", "least_change_taken_as_resolved": "7%"}, "dielectric constant κ": {"bar": "missed, with an error in a change of 37% (45% among films), against a bar of 15% and 90% for predicting no change", "least_change_taken_as_resolved": "57%"}, "Tauc gap": {"bar": "missed, with an error in a change of 23%, against a bar of 9% and 39% for predicting no change", "least_change_taken_as_resolved": "26%"}, "mean bond length": {"bar": "missed, with an error in a change of 2.7% among films, against a bar of 2% and 22% for predicting no change", "least_change_taken_as_resolved": "4%"}, "mean coordination number": {"bar": "missed, with an error in a change of 13% (15% among films), against a bar of 10% and 69% for predicting no change", "least_change_taken_as_resolved": "17%"}}}, "atoms_in_the_cell": {"Ge": 9, "Hf": 4, "O": 70, "Ta": 12, "Zr": 7}, "density_g_per_cm3": 6.587, "youngs_modulus_gpa": 101.887, "mean_coordination": 5.5, "mean_bond_length_angstrom": 1.98, "formation_energy_ev_per_atom": -2.893, "bulk_modulus_gpa": 83.226, "shear_modulus_gpa": 39.309, "failures": [], "structure_from_the_learned_potential": {"cubic_cell_side_angstrom": 11.061, "positions_angstrom": {"Ge": [[7.876, 7.01, 8.948], [4.292, 3.098, 8.15], [8.243, 6.6, 1.14], [11.053, 8.327, 9.101], [4.05, 5.594, 4.079], [8.357, 1.668, 8.144], [1.192, 1.143, 5.899], [8.801, 9.826, 7.569], [9.77, 4.629, 10.373]], "Hf": [[2.013, 9.5, 6.509], [9.63, 10.721, 4.207], [0.914, 3.581, 7.864], [9.288, 2.887, 4.99]], "O": [[8.051, 7.164, 4.176], [8.937, 4.977, 5.136], [3.967, 1.503, 8.755], [6.166, 4.735, 0.445], [10.146, 9.04, 3.167], [10.057, 4.27, 8.729], [8.077, 1.216, 4.387], [4.035, 9.553, 0.574], [5.582, 1.23, 3.751], [0.126, 8.851, 10.722], [8.994, 0.234, 2.129], [5.045, 2.936, 6.524], [0.26, 9.792, 5.252], [8.206, 9.158, 11.025], [5.843, 0.344, 6.368], [3.381, 4.395, 0.329], [0.959, 2.672, 1.111], [7.614, 8.583, 8.01], [5.768, 6.176, 4.043], [7.867, 2.396, 6.621], [5.034, 8.726, 2.972], [2.211, 2.288, 3.518], [2.421, 9.607, 2.812], [3.087, 1.103, 1.413], [3.768, 6.418, 9.073], [6.995, 7.641, 1.687], [6.279, 10.653, 1.237], [5.172, 1.922, 0.024], [1.073, 2.324, 9.442], [10.061, 1.472, 8.181], [8.806, 10.003, 5.887], [3.214, 6.854, 3.24], [7.51, 2.463, 9.408], [1.222, 0.13, 7.404], [6.391, 7.226, 9.866], [2.372, 0.123, 5.016], [10.307, 9.851, 8.47], [0.335, 0.413, 2.653], [9.789, 7.142, 8.764], [0.101, 6.547, 3.428], [7.486, 9.931, 3.598], [6.074, 8.623, 5.752], [3.99, 4.163, 3.099], [9.852, 7.282, 1.283], [7.731, 0.014, 8.215], [1.741, 7.727, 5.554], [0.849, 5.622, 7.487], [10.053, 7.342, 6.035], [5.383, 10.071, 9.525], [3.658, 5.658, 5.774], [4.582, 7.093, 0.652], [7.884, 5.778, 7.737], [5.297, 4.023, 9.304], [9.885, 2.998, 3.138], [2.894, 4.209, 8.056], [8.213, 5.178, 2.196], [1.444, 8.223, 8.133], [2.061, 10.91, 9.968], [1.519, 4.824, 2.297], [1.841, 7.467, 1.09], [10.635, 1.257, 5.2], [10.43, 0.392, 10.941], [6.984, 3.564, 4.445], [1.865, 2.598, 6.427], [8.432, 5.868, 10.545], [9.161, 3.293, 0.205], [0.136, 5.339, 11.046], [7.317, 2.197, 1.559], [10.525, 3.69, 6.39], [3.837, 9.187, 7.131]], "Ta": [[6.631, 2.984, 10.998], [0.016, 7.959, 4.665], [2.146, 0.453, 2.945], [7.521, 5.326, 3.923], [2.581, 3.334, 1.92], [0.562, 6.287, 1.596], [3.461, 8.265, 1.957], [4.589, 5.538, 10.555], [0.452, 0.599, 9.372], [6.224, 1.921, 5.442], [6.562, 8.346, 4.02], [7.004, 0.596, 2.579]], "Zr": [[6.026, 8.841, 0.135], [5.697, 9.766, 7.469], [9.785, 9.557, 0.966], [3.965, 0.326, 10.482], [9.758, 5.563, 6.994], [2.7, 6.325, 7.369], [10.2, 2.005, 1.476]]}}, "structure_relaxed_by_dft": {"cubic_cell_side_angstrom": 11.012, "positions_angstrom": {"Ge": [[7.817, 6.96, 8.909], [4.299, 3.117, 8.122], [8.184, 6.565, 1.134], [0.004, 8.269, 9.06], [4.031, 5.555, 4.067], [8.334, 1.665, 8.108], [1.206, 1.151, 5.88], [8.768, 9.768, 7.519], [9.715, 4.609, 10.309]], "Hf": [[2.014, 9.456, 6.458], [9.599, 10.686, 4.17], [0.924, 3.579, 7.838], [9.265, 2.88, 4.97]], "O": [[8.05, 7.137, 4.137], [8.894, 4.95, 5.12], [3.983, 1.519, 8.727], [6.151, 4.759, 0.49], [10.111, 8.996, 3.133], [9.993, 4.219, 8.671], [8.038, 1.207, 4.353], [3.994, 9.526, 0.59], [5.53, 1.214, 3.725], [0.152, 8.815, 10.675], [8.951, 0.219, 2.101], [5.044, 2.961, 6.498], [0.265, 9.758, 5.218], [8.157, 9.071, 10.95], [5.808, 0.348, 6.346], [3.365, 4.38, 0.328], [0.94, 2.65, 1.103], [7.573, 8.535, 7.987], [5.745, 6.158, 4.008], [7.849, 2.385, 6.577], [4.977, 8.719, 2.987], [2.176, 2.28, 3.522], [2.331, 9.54, 2.82], [3.084, 1.122, 1.419], [3.735, 6.436, 9.059], [6.94, 7.607, 1.702], [6.227, 10.623, 1.193], [5.166, 1.967, 0.057], [1.081, 2.319, 9.413], [10.042, 1.465, 8.129], [8.755, 9.953, 5.836], [3.179, 6.804, 3.226], [7.452, 2.456, 9.346], [1.235, 0.126, 7.382], [6.312, 7.165, 9.814], [2.391, 0.12, 4.999], [10.272, 9.793, 8.423], [0.317, 0.419, 2.664], [9.747, 7.087, 8.736], [0.052, 6.469, 3.437], [7.462, 9.878, 3.549], [6.069, 8.576, 5.73], [3.987, 4.118, 3.089], [9.8, 7.245, 1.264], [7.704, 0.009, 8.18], [1.732, 7.675, 5.521], [0.837, 5.616, 7.485], [10.001, 7.341, 6.033], [5.354, 10.022, 9.488], [3.664, 5.626, 5.763], [4.558, 7.085, 0.681], [7.83, 5.735, 7.681], [5.309, 4.055, 9.273], [9.839, 2.985, 3.111], [2.893, 4.217, 8.046], [8.236, 5.14, 2.175], [1.455, 8.193, 8.088], [2.082, 10.869, 9.942], [1.514, 4.787, 2.299], [1.814, 7.417, 1.078], [10.596, 1.256, 5.189], [10.374, 0.381, 10.887], [6.94, 3.546, 4.399], [1.905, 2.59, 6.421], [8.376, 5.847, 10.479], [9.071, 3.282, 0.188], [0.137, 5.287, 10.991], [7.311, 2.195, 1.574], [10.518, 3.689, 6.343], [3.828, 9.094, 7.091]], "Ta": [[6.642, 3.017, 10.968], [0.006, 7.915, 4.633], [2.135, 0.448, 2.952], [7.5, 5.304, 3.89], [2.582, 3.298, 1.899], [0.543, 6.232, 1.602], [3.415, 8.231, 1.955], [4.579, 5.539, 10.512], [0.473, 0.586, 9.327], [6.197, 1.922, 5.411], [6.53, 8.297, 3.988], [6.954, 0.59, 2.564]], "Zr": [[5.971, 8.797, 0.129], [5.679, 9.716, 7.439], [9.736, 9.498, 0.948], [3.985, 0.353, 10.458], [9.713, 5.542, 6.961], [2.692, 6.328, 7.346], [10.125, 1.98, 1.455]]}}, "run_times": ["melt and quench on the learned potential PET-MAD-S 1.6 (with VASP's single points, to correct its pressure), 6 runs (98 to 102 atoms): 9,352 to 10,259 s each on 4 vCPUs (AMD EPYC).", "r²SCAN+rVV10 relaxation in VASP, 6 runs (98 to 102 atoms): 836 to 3,992 s each on 16 vCPUs (AMD EPYC, Intel Xeon).", "r²SCAN response to a field in VASP, 4 runs (98 to 102 atoms): 1,774 to 3,394 s each on 16 vCPUs (AMD EPYC).", "r²SCAN+rVV10 force constants in VASP, 4 runs (98 to 102 atoms): 968 to 1,500 s each on 16 vCPUs (AMD EPYC, Intel Xeon).", "r²SCAN+rVV10 elastic constants in VASP, 6 runs (98 to 102 atoms): 1,880 to 5,103 s each on 16 vCPUs (AMD EPYC, Intel Xeon).", "HSE06 levels in VASP, 4 runs (98 to 102 atoms): 268 to 411 s each on 16 vCPUs (AMD EPYC, Intel Xeon).", "r²SCAN optical spectrum in VASP, 4 runs (98 to 102 atoms): 704 to 1,061 s each on 16 vCPUs (AMD EPYC, Intel Xeon)."]}